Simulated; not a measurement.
{"formula": "BaMg2Bi2", "space_group": "P-3m1", "property": "infrared spectrum", "method": {"name": "r²SCAN+rVV10, from the harmonic vibrations at Γ and the Born charges, with the response to a field in r²SCAN", "program": "dft", "known_error": "In our tests of r²SCAN on 200 measured infrared and Raman lines of 41 crystals, half of the frequencies were within 1.6% and nine in ten within 7%, soft ones worst, but no intensity was compared with a measurement."}, "notes": ["By symmetry, the optical modes are 2A1g + 2Eg, seen in Raman spectra alone; and 2A2u + 2Eu, seen in infrared spectra alone.", "The lines are at their harmonic, transverse frequencies. Stability away from Γ wasn't calculated. Intensities are areas, averaged over directions and for a mole of the formula as it's written. A relative one has the largest as 100, and is null where symmetry forbids the line. Brackets give the direction of the field that is absorbed. Only the main shares of the kinetic energy are given. A line with no motion named may still stretch bonds.", "The remaining notes are on the crystal's structure and ground state.", "The ground state's two gaps alone don't show whether spin–orbit coupling has inverted the bands.", "Without spin–orbit coupling, the gap in r²SCAN+rVV10 of a compound of Pb, Bi or Po can be far wider than the real one, as it is in PbTe and Bi₂Te₃.", "With spin–orbit coupling a gap in r²SCAN+rVV10 is usually too narrow, unless the bands are inverted, so it needn't be nearer the real one than the gap without."], "caution": "Some of these results are doubtful; see the notes after them.", "structure": {"cell": {"a": 4.864, "c": 8.247}, "sites": [["Ba", "1a", 0, 0, 0], ["Mg", "2d", "1/3", "2/3", 0.3779], ["Bi", "2d", "1/3", "2/3", 0.7355]], "relaxed_in": "r²SCAN+rVV10", "starting_structure": "a measured one from the Crystallography Open Database"}, "values": {"infrared_active_lines": 4, "strongest_line_cm-1": 193, "its_intensity_km_per_mol": 674, "total_intensity_km_per_mol": 1132, "highest_polar_longitudinal_frequency_cm-1": 246, "lines": [{"frequency_cm-1": 54, "symmetry": "Eg", "relative_intensity": null, "raman_active": true, "kinetic_energy": "Bi 93%"}, {"frequency_cm-1": 79, "symmetry": "Eu (⊥ c)", "relative_intensity": 14, "raman_active": false, "kinetic_energy": "Ba 77%, Bi 20%"}, {"frequency_cm-1": 88, "symmetry": "A1g", "relative_intensity": null, "raman_active": true, "kinetic_energy": "Bi 99%"}, {"frequency_cm-1": 96, "symmetry": "A2u (∥ c)", "relative_intensity": 26, "raman_active": false, "kinetic_energy": "Ba 74%, Bi 26%"}, {"frequency_cm-1": 193, "symmetry": "Eu (⊥ c)", "relative_intensity": 100, "raman_active": false, "kinetic_energy": "Mg 89%", "motion": "stretches Mg–Bi"}, {"frequency_cm-1": 208, "symmetry": "A1g", "relative_intensity": null, "raman_active": true, "kinetic_energy": "Mg 99%", "motion": "stretches Mg–Bi"}, {"frequency_cm-1": 211, "symmetry": "Eg", "relative_intensity": null, "raman_active": true, "kinetic_energy": "Mg 93%", "motion": "stretches Mg–Bi"}, {"frequency_cm-1": 234, "symmetry": "A2u (∥ c)", "relative_intensity": 28, "raman_active": false, "kinetic_energy": "Mg 92%", "motion": "stretches Mg–Bi"}]}, "ground_state": {"method": "r²SCAN+rVV10", "program": "dft", "energy_above_hull_meV_per_atom": 0, "magnetic_order": "none"}, "notes_on_the_results": {"notes": ["The Born charges, as means over directions and each element's atoms, are 2.65 for Ba, 1.72 for Mg and −3.05 for Bi.", "Spin–orbit coupling more than halves the gap in r²SCAN+rVV10, so these values, which leave it out, may be far off."]}, "run_times": {"this_property": ["r²SCAN+rVV10 finite-difference Γ-point phonons with their ground state (5 atoms, 196 k-points): 59 s on 16 vCPUs (AMD EPYC).", "r²SCAN DFPT permittivity and Born charges with their ground state (5 atoms, 196 k-points, 1,568-point k-mesh for the field's response in a reduced basis): 3.2 min on 16 vCPUs (AMD EPYC).", "Together these used 67 vCPU-minutes."]}}